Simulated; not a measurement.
{"material": "amorphous SiO₂/largely crystalline HfO₂ with an oxide layer of 75% La and 25% Al", "family": "dipole layers between amorphous silica and largely crystalline hafnia", "design": {"dopant": "La", "codopant": "Al", "share": 25}, "added_cations_1e14_per_cm2": {"Al": 1.81, "La": 5.44}, "method": "Learned potentials made this structure. NEP89 quenched the two films, and PET-MAD relaxed them, and then, with every mass set to 25 u, melted the middle of the stack at 5000 K, held it at 3200 K for 4.5 ps, cooled it to 1400 K in 9 ps and then to 100 K, and relaxed it. r²SCAN at 500 eV (PAW, Γ point, dipole correction) then relaxed it for up to 12 steps, towards 0.12 eV/Å. Atoms tagged 0 stayed where the potentials put them, and those tagged 2 moved as one body. The undoped stacks' and crystalline oxides' values were calculated beforehand in the DFT code, with the same PAW files. A threshold shift is the vacuum step of a blank, which is the same stack with a layer of HfO₂, less this stack's.", "check_against_measurements": "This method missed its check: for six elements, differences between mean shifts were 0.32 V off, where 0.25 was allowed and predicting no change gives 0.44. That supports a large change's direction, and not its size. The other quantities are unchecked. Measured with Al alone, in other stacks: +40 mV for each 10¹⁴/cm² (Suarez-Segovia et al., IEEE Electron Device Letters), and +0.12 V for 0.56 nm of its oxide (Zheng et al., IEEE Transactions on Electron Devices, 2022).", "limits": "There is no silicon channel, gate metal or fixed charge, and the layer was put at the interface by hand. The potentials have no explicit long-range electrostatics. PET-MAD's energies favour large dipoles more than r²SCAN's do, so it probably exaggerates differences between layers. The slab's free faces can set its gap. The melt's height is fixed by an assumed volume for each oxide, which the added thickness mostly repeats.", "note": "This is one small glass. Its step scatters from glass to glass by 0.6 to 1.2 V, depending on the layer, so only the mean of many is a prediction. A state's shares are as the DFT code divides it among the atoms, and another division would give other shares.", "zero_of_the_shifts": "The blank only adds HfO₂ to HfO₂, which should shift nothing, yet its vacuum step lies 0.26 ± 0.05 V from that of the stack with no layer, for an unknown cause. So the zero of these shifts is unsure by about that much, and those from the blank were mostly more negative than the measured ones.", "threshold_shift_of_all_cells_V": {"mean": -0.486, "standard_error": 0.073, "cells": 128, "mean_from_the_stack_with_no_layer": -0.221}, "r2SCAN": {"vacuum_step_hafnia_less_silica_eV": -1.852, "slab_gap_eV": 4.029, "highest_filled_state_shares": {"O": 0.94, "Si": 0.02, "Hf": 0.0, "La": 0.03, "Al": 0.01}, "lowest_empty_state_shares": {"O": 0.39, "Si": 0.0, "Hf": 0.61, "La": 0.0, "Al": 0.0}, "threshold_shift_V": -0.009, "largest_force_left_eV_per_angstrom": 0.076, "dopants": {"Al": {"effective_coordination_number": 3.96, "oxygen_bond_angstrom": 1.766, "share_of_its_oxygens_on_Si": 0.88, "share_of_its_oxygens_on_Hf": 0.0}, "La": {"effective_coordination_number": 5.27, "oxygen_bond_angstrom": 2.414, "share_of_its_oxygens_on_Si": 0.5, "share_of_its_oxygens_on_Hf": 0.46}}, "Si_O_Si_bridges": 41, "oxygens_on_one_Si": 14, "O_O_bonds": 0}, "structure_from_the_learned_potentials": {"cell_angstrom": [10.5, 10.5, 29.0], "elements": "O O O O Si O Si O O O O O Si O O Si Si Si O Si Si O O O Si O Si O O Si O O O Si O O O O O Si Si O O Si O O O O O Si Si O O O O O O Si Si O Si O O O Si Si O O Si O O Si O Hf Hf O O O O O O O O O O O O Hf O O Hf Hf O O O Hf Hf O O Hf O Hf Hf O Hf Hf Hf Hf O O Hf O Hf O O O O O O O O O O Hf O O O O Hf Hf Hf Hf O O O O Hf O Hf O O Hf O O O O O O O La O La O Al O La Al La O La O La O O", "tags": "01001111001000010100011011110001001000001110110010001011111100011010110121211222221112211222122211121112112111222212111121112122211212222221211111111111111111111111", "positions_angstrom": [[7.958, 3.794, 7.575], [6.297, 8.668, 9.945], [5.118, 6.359, 5.275], [9.864, 5.05, 6.024], [2.912, 9.677, 9.493], [0.804, 2.801, 9.72], [3.225, 3.643, 11.094], [5.686, 0.46, 12.129], [9.252, 0.925, 7.726], [0.346, 1.408, 5.593], [5.739, 6.292, 10.579], [6.62, 9.999, 7.589], [1.799, 3.466, 8.537], [5.679, 4.941, 7.364], [5.818, 0.955, 5.416], [0.383, 7.717, 12.186], [1.825, 1.175, 6.271], [6.871, 7.451, 10.842], [1.164, 7.209, 6.482], [4.845, 2.131, 5.966], [5.746, 4.946, 5.731], [6.362, 3.751, 9.631], [4.703, 4.267, 11.598], [1.703, 10.051, 6.276], [0.793, 1.33, 10.444], [9.265, 3.438, 13.37], [7.814, 3.527, 12.753], [7.243, 4.843, 11.958], [5.318, 7.782, 7.604], [0.31, 5.913, 7.056], [3.46, 8.271, 5.93], [2.133, 4.406, 11.956], [8.858, 8.914, 8.755], [5.643, 9.071, 8.538], [3.315, 8.843, 10.812], [2.117, 8.838, 8.355], [7.311, 4.863, 5.266], [4.976, 3.59, 5.214], [1.847, 2.175, 7.559], [2.095, 8.552, 6.756], [9.456, 7.518, 9.381], [3.099, 10.271, 13.15], [7.518, 0.508, 9.926], [9.296, 1.217, 6.097], [7.044, 7.752, 12.408], [3.112, 3.846, 9.436], [4.357, 10.012, 8.856], [9.771, 6.56, 8.081], [10.341, 9.101, 12.845], [6.4, 3.652, 8.048], [5.002, 7.804, 6.004], [8.697, 2.614, 5.521], [0.125, 7.7, 10.536], [8.28, 0.032, 5.547], [10.033, 0.368, 10.058], [8.162, 0.118, 12.554], [4.557, 8.169, 13.159], [8.838, 0.038, 9.04], [7.15, 0.826, 11.489], [1.969, 7.876, 12.706], [6.719, 10.214, 5.952], [3.318, 1.574, 5.693], [5.481, 2.404, 7.477], [0.558, 1.373, 12.043], [5.645, 2.694, 14.969], [8.514, 4.124, 6.078], [2.053, 0.456, 9.89], [6.064, 8.851, 5.327], [6.047, 4.736, 10.835], [8.21, 6.851, 10.157], [1.253, 4.799, 7.788], [3.284, 8.793, 12.421], [6.244, 2.352, 21.962], [8.984, 9.388, 19.668], [7.709, 2.35, 23.354], [10.22, 0.671, 20.148], [9.995, 4.106, 19.897], [0.991, 5.853, 21.965], [0.991, 9.357, 21.962], [0.994, 2.356, 21.971], [8.967, 9.366, 21.764], [3.755, 7.606, 23.721], [10.091, 4.059, 16.036], [2.591, 0.308, 19.42], [1.771, 7.503, 16.585], [6.561, 4.098, 23.784], [3.718, 9.367, 21.765], [0.947, 0.8, 18.383], [4.586, 4.167, 19.965], [3.753, 4.104, 23.731], [5.131, 7.601, 22.255], [7.713, 5.85, 23.353], [9.991, 2.217, 17.943], [1.316, 7.605, 23.774], [8.969, 2.354, 21.772], [5.125, 0.603, 22.254], [6.019, 4.079, 18.131], [7.744, 7.896, 19.093], [6.437, 1.331, 15.43], [10.375, 0.606, 22.256], [4.779, 2.363, 18.116], [6.384, 7.593, 17.369], [3.938, 9.293, 19.67], [6.566, 7.601, 23.78], [3.657, 6.036, 19.688], [8.668, 2.455, 19.553], [7.714, 9.354, 23.35], [3.608, 2.177, 19.642], [7.461, 2.671, 17.788], [4.949, 8.975, 17.968], [2.463, 5.853, 23.35], [6.24, 9.352, 21.965], [2.462, 2.354, 23.359], [9.001, 4.105, 23.728], [2.004, 5.596, 18.604], [1.309, 0.603, 23.783], [2.474, 7.869, 19.563], [7.409, 4.122, 19.825], [1.648, 0.43, 16.609], [5.432, 3.876, 16.074], [9.0, 0.602, 23.729], [10.104, 7.541, 20.152], [7.239, 5.741, 17.877], [8.586, 5.855, 19.508], [6.558, 0.603, 23.78], [4.62, 5.956, 17.858], [3.751, 0.606, 23.727], [1.313, 4.107, 23.786], [10.378, 7.606, 22.252], [0.579, 4.114, 17.8], [0.849, 7.448, 18.437], [10.377, 4.102, 22.26], [10.005, 5.958, 18.057], [8.968, 5.856, 21.768], [9.005, 7.607, 23.721], [3.721, 5.851, 21.768], [2.462, 9.358, 23.349], [3.718, 2.358, 21.773], [5.125, 4.099, 22.259], [2.041, 4.299, 16.382], [6.242, 5.849, 21.969], [3.05, 5.919, 16.461], [4.958, 7.526, 20.191], [4.975, 0.566, 20.132], [3.374, 2.09, 11.434], [10.081, 0.564, 14.581], [1.875, 2.694, 18.788], [4.393, 2.252, 14.07], [7.433, 2.402, 11.672], [0.928, 4.625, 13.836], [7.818, 0.503, 19.366], [8.893, 2.303, 15.636], [7.25, 9.179, 16.493], [9.905, 0.303, 12.838], [6.791, 3.488, 14.042], [6.608, 9.254, 14.112], [4.12, 1.196, 12.686], [1.315, 9.551, 15.008], [10.388, 6.424, 12.973], [5.248, 5.955, 13.65], [10.463, 9.334, 18.221], [6.216, 0.529, 17.688], [3.222, 5.841, 14.538], [5.903, 7.169, 15.458]]}, "structure_after_r2SCAN": {"cell_angstrom": [10.5, 10.5, 29.0], "elements": "O O O O Si O Si O O O O O Si O O Si Si Si O Si Si O O O Si O Si O O Si O O O Si O O O O O Si Si O O Si O O O O O Si Si O O O O O O Si Si O Si O O O Si Si O O Si O O Si O Hf Hf O O O O O O O O O O O O Hf O O Hf Hf O O O Hf Hf O O Hf O Hf Hf O Hf Hf Hf Hf O O Hf O Hf O O O O O O O O O O Hf O O O O Hf Hf Hf Hf O O O O Hf O Hf O O Hf O O O O O O O La O La O Al O La Al La O La O La O O", "tags": "01001111001000010100011011110001001000001110110010001011111100011010110121211222221112211222122211121112112111222212111121112122211212222221211111111111111111111111", "positions_angstrom": [[7.958, 3.794, 7.575], [6.294, 8.663, 9.944], [5.118, 6.359, 5.275], [9.864, 5.05, 6.024], [2.911, 9.662, 9.487], [0.809, 2.787, 9.715], [3.207, 3.624, 11.035], [5.593, 0.393, 12.027], [9.252, 0.925, 7.726], [0.346, 1.408, 5.593], [5.701, 6.272, 10.522], [6.62, 9.999, 7.589], [1.799, 3.466, 8.537], [5.679, 4.941, 7.364], [5.818, 0.955, 5.416], [0.345, 7.671, 12.118], [1.825, 1.175, 6.271], [6.848, 7.413, 10.801], [1.164, 7.209, 6.482], [4.845, 2.131, 5.966], [5.746, 4.946, 5.731], [6.351, 3.726, 9.619], [4.676, 4.231, 11.56], [1.703, 10.051, 6.276], [0.78, 1.319, 10.446], [9.19, 3.332, 13.233], [7.731, 3.464, 12.651], [7.207, 4.818, 11.905], [5.318, 7.782, 7.604], [0.31, 5.913, 7.056], [3.46, 8.271, 5.93], [2.097, 4.382, 11.865], [8.858, 8.914, 8.755], [5.643, 9.071, 8.538], [3.304, 8.778, 10.773], [2.117, 8.838, 8.355], [7.311, 4.863, 5.266], [4.976, 3.59, 5.214], [1.847, 2.175, 7.559], [2.095, 8.552, 6.756], [9.442, 7.51, 9.361], [3.035, 10.228, 13.064], [7.461, 0.499, 9.848], [9.296, 1.217, 6.097], [7.008, 7.674, 12.371], [3.127, 3.859, 9.389], [4.357, 10.012, 8.856], [9.771, 6.56, 8.081], [10.275, 9.063, 12.728], [6.4, 3.652, 8.048], [5.002, 7.804, 6.004], [8.697, 2.614, 5.521], [0.138, 7.663, 10.475], [8.28, 0.032, 5.547], [9.971, 0.396, 10.09], [8.08, 0.078, 12.451], [4.516, 8.135, 13.128], [8.816, 0.037, 9.026], [7.052, 0.779, 11.401], [1.916, 7.847, 12.67], [6.719, 10.214, 5.952], [3.318, 1.574, 5.693], [5.481, 2.404, 7.477], [0.547, 1.35, 12.048], [5.523, 2.642, 14.818], [8.514, 4.124, 6.078], [2.003, 0.405, 9.884], [6.064, 8.851, 5.327], [6.003, 4.721, 10.791], [8.195, 6.832, 10.125], [1.253, 4.799, 7.788], [3.246, 8.741, 12.378], [6.088, 2.254, 21.721], [8.855, 9.302, 19.423], [7.553, 2.251, 23.114], [10.089, 0.56, 19.921], [9.867, 4.007, 19.68], [0.835, 5.754, 21.725], [0.836, 9.258, 21.721], [0.838, 2.257, 21.731], [8.811, 9.267, 21.524], [3.599, 7.508, 23.48], [9.926, 3.992, 15.875], [2.433, 0.226, 19.231], [1.644, 7.405, 16.37], [6.405, 4.0, 23.543], [3.562, 9.268, 21.525], [0.821, 0.71, 18.157], [4.451, 4.081, 19.75], [3.598, 4.006, 23.491], [4.975, 7.502, 22.015], [7.558, 5.751, 23.113], [9.854, 2.111, 17.724], [1.16, 7.507, 23.533], [8.814, 2.255, 21.532], [4.969, 0.504, 22.013], [5.879, 4.006, 17.952], [7.604, 7.782, 18.955], [6.276, 1.253, 15.268], [10.219, 0.507, 22.016], [4.615, 2.301, 17.888], [6.258, 7.533, 17.237], [3.767, 9.206, 19.433], [6.411, 7.502, 23.539], [3.503, 5.955, 19.459], [8.528, 2.356, 19.335], [7.558, 9.256, 23.11], [3.458, 2.09, 19.41], [7.31, 2.578, 17.603], [4.76, 8.896, 17.725], [2.308, 5.754, 23.11], [6.085, 9.253, 21.725], [2.306, 2.255, 23.119], [8.845, 4.006, 23.487], [1.853, 5.501, 18.392], [1.154, 0.504, 23.542], [2.326, 7.777, 19.321], [7.281, 4.026, 19.636], [1.652, 0.365, 16.444], [5.296, 3.835, 15.906], [8.845, 0.503, 23.488], [9.98, 7.464, 19.921], [7.093, 5.657, 17.701], [8.448, 5.768, 19.294], [6.402, 0.504, 23.539], [4.485, 5.886, 17.658], [3.596, 0.507, 23.487], [1.157, 4.008, 23.545], [10.223, 7.507, 22.012], [0.433, 4.023, 17.596], [0.703, 7.354, 18.198], [10.222, 4.004, 22.019], [9.857, 5.874, 17.842], [8.812, 5.757, 21.528], [8.85, 7.508, 23.481], [3.565, 5.752, 21.527], [2.307, 9.259, 23.109], [3.563, 2.259, 21.533], [4.97, 4.0, 22.018], [1.885, 4.215, 16.151], [6.086, 5.75, 21.728], [2.923, 5.812, 16.262], [4.808, 7.443, 19.953], [4.827, 0.469, 19.885], [3.326, 2.059, 11.318], [9.92, 0.464, 14.484], [1.732, 2.605, 18.568], [4.277, 2.24, 13.912], [7.296, 2.356, 11.588], [0.82, 4.522, 13.694], [7.682, 0.414, 19.18], [8.734, 2.22, 15.473], [7.173, 9.14, 16.443], [9.827, 0.259, 12.719], [6.726, 3.416, 13.95], [6.566, 9.212, 14.028], [4.035, 1.138, 12.568], [1.201, 9.465, 14.872], [10.32, 6.384, 12.884], [5.254, 5.904, 13.555], [10.328, 9.248, 17.962], [6.048, 0.458, 17.528], [3.183, 5.771, 14.375], [5.919, 7.132, 15.329]]}, "run_times": ["melt and quench of 2 cells with the learned potential PET-MAD, 64 runs (164 atoms): 2,437 to 4,564 s each on 4 vCPUs (AMD EPYC, Intel Xeon).", "r²SCAN relaxation, 128 runs (164 atoms): 139 to 1,220 s each on 16 vCPUs (AMD EPYC, Intel Xeon).", "HSE06 single point, 4 runs (164 atoms): 522 to 1,167 s each on 16 vCPUs (AMD EPYC, Intel Xeon)."]}